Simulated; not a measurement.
{"formula": "Y3AgAu", "space_group": "Cmcm", "property": "electric field gradients and quadrupole couplings", "method": {"name": "r²SCAN", "program": "dft", "known_error": "These runs use the DFT code's usual PAW data, as the ground state did."}, "notes": ["The gradients are for atoms at rest. Vzz is the tensor's principal value of largest size. A coupling is the size of eQVzz/h, for the isotope's tabulated quadrupole moment Q (Stone, IAEA, INDC(NDS)-0833, 2021). A site's number counts its element's sites in the structure's order.", "Spin–orbit coupling is left out, which can move the gradients at and beside Au. In our tests it moved some heavy elements' by next to nothing, and Bi's in Bi₂Se₃ by over half.", "The gradients are those of the magnetic state, whose order, uneven filling of the orbitals or slight distortion can give a site a gradient or an asymmetry that the structure's symmetry forbids. Where it makes a site's atoms differ, the largest is given. An NQR line leaves out the hyperfine field of that order, which would split it.", "The remaining notes are on the crystal's structure and ground state.", "r²SCAN can give a metal moments that are too large, or that the real one lacks, and can choose the wrong order."], "caution": "Some of these results are doubtful; see the notes after them.", "values": {"sites": {"Y1": {"Vzz_1e21_V_per_m2": 0.72, "asymmetry": 0.74}, "Y2": {"Vzz_1e21_V_per_m2": null}, "Y3": {"Vzz_1e21_V_per_m2": 1.24, "asymmetry": 0.5}, "Ag": {"Vzz_1e21_V_per_m2": -2.46, "asymmetry": 0.07}, "Au": {"Vzz_1e21_V_per_m2": -2.19, "asymmetry": 0.33, "Vzz_axis": "along b", "isotope": "197Au", "quadrupole_coupling_size_MHz": 29.0, "highest_NQR_line_MHz": 14.7}}}, "structure": {"cell": {"a": 5.104, "b": 19.49, "c": 5.105}, "sites": [["Y", "4c", 0, 0.0659, 0.25], ["Y", "4c", 0, 0.2498, 0.25], ["Y", "4c", 0, 0.4333, 0.25], ["Ag", "4c", 0, 0.8449, 0.25], ["Au", "4c", 0, 0.6579, 0.25]], "relaxed_in": "r²SCAN", "starting_structure": "a calculated one from the Alexandria database"}, "ground_state": {"method": "r²SCAN", "program": "dft", "energy_above_hull_meV_per_atom": 60, "magnetic_order": "antiferromagnetic"}, "notes_on_the_results": {"notes": ["In 10²¹ V/m², Vzz comes out as −0.06 (asymmetry 0.99) at Y2. That isn't given as a value, since it changes much with the k-points.", "At Au, a coarser mesh of k-points changes the gradient by 12%.", "By Löwdin's projections in the DFT code, Au's d orbitals hold 9.59 electrons, and dxy + dx²−y² − (dxz + dyz)/2 − dz² is 0.00, with z along the axis of Vzz. These counts move charge from anions to cations, so they compare only between sites with like neighbours, and to about 0.03 electron. A positive imbalance makes Vzz more positive, but uneven p orbitals, which aren't counted, often outweigh it.", "The gradient at Au is less sure than the known error says. Those of linear gold(I) were 11 to 38% too small, and those of square-planar gold(III) up to 1.9 mm/s off, most of all where the measured one is near zero.", "At Y1, Y3 and Ag, a coarser mesh of k-points may change the gradient by up to a quarter, or by 0.04 × 10²¹ V/m² where it is small.", "Where the asymmetry is near 1, Vzz's sign and axis say little."]}, "run_times": {"this_property": ["r²SCAN single point with electric field gradients (20 atoms, 420 k-points, spin-polarised): 2.1 min on 16 vCPUs (Intel Xeon).", "r²SCAN single point with electric field gradients on a coarser k-mesh as a check (20 atoms, 196 k-points, spin-polarised): 50 s on 16 vCPUs (Intel Xeon).", "r²SCAN single point (20 atoms, 192 k-points, spin-polarised): 89 s on 16 vCPUs (AMD EPYC).", "Together these used 71 vCPU-minutes."]}}